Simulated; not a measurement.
{"formula": "AgIrF6", "space_group": "C2/m", "property": "effective masses", "method": {"name": "r²SCAN without spin–orbit coupling or phonons, as the bare bands' conductivity masses, averaged over each edge's carriers at 300 K", "program": "The DFT code and BoltzTraP2 26.3.1"}, "notes": ["A carrier's mass is the harmonic mean over directions.", "The distance to the next band is the least at one k-point, among the states within 0.1 eV of the edge.", "Spin–orbit coupling on its heavy atoms can change the masses markedly.", "The moments are held in their order, which a real crystal may have lost at 300 K. Another order, even of nearly the same energy, can halve or double a heavy mass.", "Values are capped at 50 mₑ. A heavier mass is only rough, and the interpolation's noise can make it far too light.", "The remaining notes are on the crystal's structure and ground state.", "The magnetic orders were compared without spin–orbit coupling, which is strong on Ir, and can change which is lowest.", "r²SCAN can choose the wrong magnetic order, or give one to a crystal that really has none."], "caution": "Some of these results are doubtful; see the notes after them.", "structure": {"cell": {"a": 8.122, "b": 6.071, "c": 5.397, "beta": 115.39}, "sites": [["Ag", "2a", 0, 0, 0], ["Ir", "2d", 0, 0.5, 0.5], ["F", "4i", 0.2642, 0, 0.4788], ["F", "8j", 0.0803, 0.2794, 0.7806]], "relaxed_in": "r²SCAN", "starting_structure": "a calculated one from the Alexandria database"}, "values": {"electron_mass_mₑ": 9.4, "electron_masses_by_direction_mₑ": {"along b": 4.4, "at 22° from the normal to the ab plane": 13, "at 3° from [10−1]": "over 50"}, "electron_density_of_states_mass_mₑ": 8.1, "effective_density_of_conduction_states_at_300_K_per_cm3": 5.8e+20, "distance_to_the_next_conduction_band_of_its_spin_eV": 0.02, "hole_mass_mₑ": "over 50", "hole_masses_by_direction_mₑ": {"at 15° from the normal to the ab plane": 38, "along b": 40, "at 15° from a": "over 50"}, "hole_density_of_states_mass_mₑ": 23, "effective_density_of_valence_states_at_300_K_per_cm3": 2.8e+21, "distance_to_the_next_valence_band_of_its_spin_eV": 0.21}, "ground_state": {"method": "r²SCAN", "program": "dft", "energy_above_hull_meV_per_atom": 12, "magnetic_order": "antiferromagnetic"}, "notes_on_the_results": {"notes": ["Electrons: 4.38 mₑ along b, 13.0 at 22° from the normal to the ab plane and 64 at 3° from [10−1], with a harmonic mean of 9.35. Their density-of-states mass, with all bands and valleys, is 8.14 mₑ. At the edge's own wavevector, the next band of its spin lies 0.17 eV higher. Among the states within 0.1 eV of the edge, that vertical distance falls to about 0.02 eV.", "Holes: 38.0 mₑ at 15° from the normal to the ab plane, 40.1 along b and 430 at 15° from a, with a harmonic mean of 56. Their density-of-states mass, with all bands and valleys, is 23.4 mₑ. At the edge's own wavevector, the next band of its spin lies 0.21 eV lower. Among the states within 0.1 eV of the edge, that vertical distance is no smaller.", "The gap of these bands, 0.37 eV, is well under HSE06's, 1.45, so their edges may be other states than the real ones, or have other shapes.", "The magnetic cell is twice as large as the crystal's primitive cell. That folds the bands, so the next band can be the same one, brought from another wavevector.", "The remaining notes are on the crystal's structure and ground state.", "The crystal lies 12 meV per atom above another structure of this formula, one from OQMD in space group R-3.", "Without a U, the gap in r²SCAN of a compound with moments on an open d shell can be several times too narrow."], "on_the_method": {"known_error": "We have no test on magnets or on bands as narrow as its electrons' and holes', whose masses depend strongly on the functional, and whose real carriers often hop as small polarons."}}, "run_times": {"this_property": ["r²SCAN single point with band energies, 5 runs (16 atoms, 144 k-points, spin-polarised): from 14 s (bands at 1 k-point) to 41 s (bands at 320 k-points) on 16 vCPUs (AMD EPYC), summing to 2.2 min.", "BoltzTraP2, band interpolation and Boltzmann transport (16 atoms, 12 bands, 287 irreducible k-points): 7 s on 4 vCPUs (AMD EPYC).", "Together these used 36 vCPU-minutes."]}}